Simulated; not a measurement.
{"title": "On ScF₃(100) at its fivefold site, one Sc atom takes 2 I in exchange for the surface's halide", "sort": "ligand exchange", "process": "A model of a step in thermal atomic layer etching. Materials and reagents are varied systematically, so this pair needn't be a known or workable etch.", "surface": "ScF₃(100) at its fivefold site. The reacting atom is one of the top Sc atoms, chosen for its low coordination. It starts with 5 F as neighbours, of which no F is terminal.", "notation": "Each energy is that of its equation's right side less the left, so it's negative where energy is released. What isn't in square brackets is a gas.", "series": [{"series": "On fluorides and fluorinated surfaces, a metal atom takes 2 I in exchange for the surface's halide", "what_changes": "the surface", "here": "ScF₃(100) at its fivefold site"}, {"series": "On ScF₃(100) at its fivefold site, one Sc atom takes 2 of an anionic ligand in exchange for the surface's halide", "what_changes": "the ligand", "here": "I"}, {"series": "On ScF₃(100) at its fivefold site, one Sc atom takes one I after another", "what_changes": "their number", "here": 2}], "method": {"slab": "The slab was cut from the crystal, at r²SCAN+rVV10's lattice, as a stoichiometric and nonpolar one whose ending the learned potential PET-MAD chose. Both its sides were relaxed in r²SCAN+rVV10 before its lowest atoms were held. For this record DFT relaxed all but the 35 held atoms of the slab's 120 (Sc₃₀F₉₀), in a periodic cell of 12.72 by 12.72 Å at 90° (1.62 nm²) that is 32.5 Å high.", "dft": "Plane-wave PAW DFT in our DFT code, with a cutoff of 570 eV (around which the plane waves fade out), the Γ point alone, Gaussian smearing of 0.02 eV and a dipole correction. Each gas is one molecule in a box, at the same cutoff. Structures were converged on r²SCAN+rVV10's own forces, to 0.03 eV/Å unless a doubt says otherwise, by our optimiser, in which a learned potential only chooses the next point. Each energy is then a single point with a search for lower electronic states, magnetic ones included. The values in HSE06-D3(BJ), rev-vdW-DF2, RPBE and ωB97M-V are such single points on r²SCAN+rVV10's structures, and not those methods' own minima or saddles. RPBE has no dispersion term, so can put a state that dispersion binds, as it does a large adsorbed molecule, far too high.", "search": "Each changed surface was searched with the potential PET-MAD-S 1.6, learned from r²SCAN without spin, with D3(BJ) added, in 144 to 528 relaxations from random starts, short hot dynamics, ligands placed anew and hops of anions. Only forms in which every ligand is whole and bonded to the reacting atom, and no other metal atom has moved by over 1.6 Å, were counted. Those counts include a deeper search, from new starts and with more moves of anions, for the surface with 2 I on its Sc atom and 2 F fewer and the surface without its Sc atom and 3 F. The vacancy was also searched without the limit on moves. More starts were then made from these states' forms and their relatives' (with other ligands, or more or fewer, on this slab or a like one), and most were first relaxed and ranked with a second learned potential. Such a start led DFT to the given form of [the surface without its Sc atom and 3 F] and [the surface without its Sc atom and 3 F, with its other metal atoms free to change sites]. This record's counts and times leave out that ranking, and the starts that weren't kept. Molecules' shapes and spins were searched with the learned potential OrbMol-v2. DFT relaxed the lowest one or few of each, and its own lowest is given. A lower form may exist.", "crystal": "The bulk crystal is ScF₃ in the space group Pm-3m, relaxed in r²SCAN+rVV10, with a 5×5×5 mesh of k-points."}, "known_errors": ["This sort missed our check against the temperatures at which chlorosilanes and TiCl₄ begin to etch fluoride powders, which tests only an order. Over 17 cases, the energy of an atom's whole removal from one flat face in r²SCAN+rVV10 put 28 of 38 like pairs (74%) in the measured order, where the mark was 75% and chance gives 50%. Those cases rest on seven slabs, and no other ligand or sort of surface was tested.", "A search with twice the effort and another seed led DFT to a form of one of the changed surfaces over 0.1 eV lower in 11 of 46 repeated cases (by up to 1.33 eV). Those repeats were made without any deeper search. On halides, slabs with 1.5 to 2.1 times the atoms changed 12 cases' energies by 0.076 eV on average (2.1% of their mean size), and by at most 0.22. VASP, on the same structures and where it found the same total moments, changed 26 cases' energies by 0.035 eV on average (1.3% of their mean size), and by at most 0.18. A finer k-mesh changed 24 cases' energies by 0.007 eV on average (0.2% of their mean size), and by at most 0.08.", "With two or more ligands on the atom, one search alone can miss a far lower form. ", "Molecules and crystals passed our check of the changes between like cases, against measured or tabulated enthalpies, which include the vibrations that these energies lack. r²SCAN+rVV10's mean errors, with their shares of the enthalpies' mean size, were 0.17 eV (5%) for 19 sublimations of halides, 0.10 eV (9%) for 13 gaseous dimers and adducts, 0.31 eV (33%) for 9 gas reactions that each exchange two to four F for Cl (half of it from InF₃ alone) and 0.33 eV (35%) for 4 reactions that form gaseous acetylacetonates. In the first two groups its values mostly lie above the enthalpies. On r²SCAN+rVV10's structures the four shares were 4, 8, 50 and 52% in HSE06-D3(BJ); 11, 10, 39 and 46% in rev-vdW-DF2; 43, 42, 41 and 53% in RPBE; 4, 5, 35 and 24% in ωB97M-V.", "Energies are electronic ones, extrapolated to no smearing, with no zero-point, thermal or entropy terms and no spin–orbit coupling. They hold for this slab and coverage, and the slab's size wasn't varied for this case.", "These are differences between minima. No barrier was calculated, nor any decomposition of the ligands, and each gas is the one written molecule, though some would condense or form larger ones."], "doubts": ["Some of these results are doubtful; see the notes after them."], "values": [{"quantity": "energy to take up the last ligand from its acid", "definition": "[the surface with 1 I on its Sc atom and 1 F fewer] + HI → [the surface with 2 I on its Sc atom and 2 F fewer] + HF", "eV": {"r²SCAN+rVV10": 0.12, "HSE06-D3(BJ)": 0.05, "rev-vdW-DF2": 0.34, "RPBE": 0.84, "ωB97M-V": 0.12}, "agreement": "The 4 methods with dispersion agree on the sign, and span 0.29 eV, at least twice the size of r²SCAN+rVV10's value. RPBE, without dispersion, has the same sign as r²SCAN+rVV10."}, {"quantity": "energy for the atom to leave with its ligands", "definition": "[the surface with 2 I on its Sc atom and 2 F fewer] → [the surface without its Sc atom and 3 F] + ScFI₂", "eV": {"r²SCAN+rVV10": 5.29, "HSE06-D3(BJ)": 5.79, "rev-vdW-DF2": 4.84, "RPBE": 3.84, "ωB97M-V": 5.45}, "agreement": "The 4 methods with dispersion agree on the sign, and span 0.95 eV, or 18% of r²SCAN+rVV10's value. RPBE, without dispersion, has the same sign as r²SCAN+rVV10."}, {"quantity": "energy for the atom to leave as its plain halide", "definition": "[the starting surface] → [the surface without its Sc atom and 3 F] + ScF₃", "eV": {"r²SCAN+rVV10": 5.04, "HSE06-D3(BJ)": 5.53, "rev-vdW-DF2": 4.78, "RPBE": 4.57, "ωB97M-V": 5.09}, "agreement": "The 4 methods with dispersion agree on the sign, and span 0.75 eV, or 15% of r²SCAN+rVV10's value. RPBE, without dispersion, has the same sign as r²SCAN+rVV10."}, {"quantity": "energy of the whole removal from this site", "definition": "[the starting surface] + 2 HI → [the surface without its Sc atom and 3 F] + ScFI₂ + 2 HF", "eV": {"r²SCAN+rVV10": 5.41, "HSE06-D3(BJ)": 5.74, "rev-vdW-DF2": 5.31, "RPBE": 5.04, "ωB97M-V": 5.52}, "agreement": "The 4 methods with dispersion agree on the sign, and span 0.43 eV, or 8% of r²SCAN+rVV10's value. RPBE, without dispersion, has the same sign as r²SCAN+rVV10."}, {"quantity": "energy of the vacancy's healing", "definition": "[the surface without its Sc atom and 3 F] → [the surface without its Sc atom and 3 F, with its other metal atoms free to change sites]", "eV": {"r²SCAN+rVV10": -0.47, "HSE06-D3(BJ)": -0.46, "rev-vdW-DF2": -0.44, "ωB97M-V": -0.5}}, {"quantity": "energy of the whole removal from the bulk crystal", "definition": "[one Sc atom's share of the bulk crystal] + 2 HI → ScFI₂ + 2 HF", "eV": {"r²SCAN+rVV10": 4.14, "HSE06-D3(BJ)": 3.91, "rev-vdW-DF2": 3.8, "RPBE": 2.95, "ωB97M-V": 4.22}, "agreement": "The 4 methods with dispersion agree on the sign, and span 0.42 eV, or 10% of r²SCAN+rVV10's value. RPBE, without dispersion, has the same sign as r²SCAN+rVV10."}, {"quantity": "energy to take up the last ligand from another reagent", "definition": "[the surface with 1 I on its Sc atom and 1 F fewer] + SiI₄ → [the surface with 2 I on its Sc atom and 2 F fewer] + SiFI₃", "eV": {"r²SCAN+rVV10": -0.45, "HSE06-D3(BJ)": -0.32, "rev-vdW-DF2": -0.16, "RPBE": 0.36, "ωB97M-V": -0.46}, "agreement": "The 4 methods with dispersion agree on the sign, and span 0.30 eV, or 67% of r²SCAN+rVV10's value. RPBE, without dispersion, has the opposite sign to r²SCAN+rVV10."}, {"quantity": "energy of the whole removal from this site by that reagent", "definition": "[the starting surface] + 2 SiI₄ → [the surface without its Sc atom and 3 F] + ScFI₂ + 2 SiFI₃", "eV": {"r²SCAN+rVV10": 4.27, "HSE06-D3(BJ)": 4.99, "rev-vdW-DF2": 4.31, "RPBE": 4.08, "ωB97M-V": 4.37}, "agreement": "The 4 methods with dispersion agree on the sign, and span 0.72 eV, or 17% of r²SCAN+rVV10's value. RPBE, without dispersion, has the same sign as r²SCAN+rVV10."}], "notes": ["In the search for the surface with 2 I on its Sc atom and 2 F fewer, the learned potential met a form 0.22 eV below its own lowest, in which a ligand was no longer bonded to the reacting atom, and which DFT didn't calculate. That form was passed over, so the state may be metastable.", "The energies of leaving and removal are to the vacancy at the atom's own site. Adding the energy of healing gives them once its neighbours have moved. The healed form includes a wider rearrangement of the slab."], "states": {"about": "All of these are r²SCAN+rVV10's, unless a key names another method. An atom's number is its place in the cell, and a bonded neighbour is any atom within about 1.3 times the sum of the covalent radii. A slab's gap and edges are those of the whole thin slab at its k-points, surface states and underside included, so they aren't the material's own. Where a molecule has no bound empty level, its LUMO is a state of its box. The dipole is the whole cell's, and is positive where its positive end is on top. Numbers differ from state to state. Positions are those of the reacting atom, its ligands and their bonded neighbours, or of the atoms around a vacancy, with the vacuum along +z.", "each": [{"state": "the starting surface", "formula": "Sc₃₀F₉₀", "bonded_neighbours_Å": {"Sc23": "F70 1.92, F97 1.98, F98 1.99, F99 1.99, F92 1.99"}, "bonds_that_tie_it_to_the_surface_Å": {"Sc23": [1.92, 1.98, 1.99, 1.99, 1.99]}, "bader_charges_e": {"Sc23": 2.27}, "gap_eV": {"r²SCAN+rVV10": 5.96, "HSE06-D3(BJ)": 7.66}, "band_edges_from_the_vacuum_eV": {"r²SCAN+rVV10": {"highest_filled": -10.08, "lowest_empty": -4.12}, "HSE06-D3(BJ)": {"highest_filled": -11.18, "lowest_empty": -3.52}}, "dipole_e_Å": 0.01, "positions_Å": "Sc23 8.91 1.27 15.91; F70 8.82 1.41 13.99; F92 10.78 0.63 16.08; F97 9.55 3.12 16.28; F98 7.06 1.87 16.30; F99 8.31 -0.61 16.11"}, {"state": "the surface with 1 I on its Sc atom and 1 F fewer", "formula": "Sc₃₀IF₈₉", "other_starts_relaxed_by_dft_lie_higher_by_eV": [0.06, 0.29, 0.34], "bonded_neighbours_Å": {"Sc23": "F70 1.98, F98 2.00, F92 2.00, F97 2.03, F99 2.08, I120 3.05"}, "bonds_that_tie_it_to_the_surface_Å": {"Sc23": [1.98, 2.0, 2.0, 2.03, 2.08]}, "ligands'_bonds_to_metal_atoms_Å": ["I: I120–Sc23 3.05, I120–Sc24 2.90"], "rise_from_its_starting_place_Å": 0.02, "bader_charges_e": {"Sc23": 2.24, "I120": -0.63}, "gap_eV": {"r²SCAN+rVV10": 3.6, "HSE06-D3(BJ)": 4.68}, "dipole_e_Å": 0.17}, {"state": "the surface with 2 I on its Sc atom and 2 F fewer", "formula": "Sc₃₀I₂F₈₈", "other_starts_relaxed_by_dft_lie_higher_by_eV": [0.09, 0.33, 0.44], "bonded_neighbours_Å": {"Sc23": "F70 1.98, F92 1.99, F97 2.00, F98 2.02, I120 2.96, I119 3.00"}, "bonds_that_tie_it_to_the_surface_Å": {"Sc23": [1.98, 1.99, 2.0, 2.02]}, "ligands'_bonds_to_metal_atoms_Å": ["I: I119–Sc23 3.00, I119–Sc24 2.88", "I: I120–Sc22 2.94, I120–Sc23 2.96"], "rise_from_its_starting_place_Å": 0.01, "bader_charges_e": {"Sc23": 2.17, "I119": -0.62, "I120": -0.65, "sum over the ligands": -1.27}, "gap_eV": {"r²SCAN+rVV10": 3.68, "HSE06-D3(BJ)": 4.79}, "band_edges_from_the_vacuum_eV": {"r²SCAN+rVV10": {"highest_filled": -7.41, "lowest_empty": -3.73}, "HSE06-D3(BJ)": {"highest_filled": -7.87, "lowest_empty": -3.08}}, "dipole_e_Å": 0.36, "positions_Å": "Sc22 10.39 5.58 16.03; Sc23 8.79 0.88 15.92; Sc24 7.64 -2.57 16.07; F70 8.93 1.53 14.05; F92 10.72 0.38 15.88; F97 6.94 1.63 16.01; F98 8.18 -0.86 15.11; I119 8.34 -0.90 18.30; I120 9.54 3.22 17.57"}, {"state": "HI", "formula": "HI", "bonded_neighbours_Å": {"H1": "I2 1.61"}, "bader_charges_e": {"H1": -0.06, "I2": 0.06}}, {"state": "HF", "formula": "HF", "bonded_neighbours_Å": {"H1": "F2 0.92"}, "bader_charges_e": {"H1": 0.72, "F2": -0.72}}, {"state": "the surface without its Sc atom and 3 F", "formula": "Sc₂₉F₈₇", "other_starts_relaxed_by_dft_lie_higher_by_eV": [0.4, 0.5, 0.62, 0.79], "bonded_neighbours_Å": {"Sc13": "F39 1.91, F69 2.00, F68 2.00, F70 2.00, F61 2.01", "Sc25": "F100 1.99, F109 2.03, F77 2.04, F90 2.04, F99 2.08, F101 2.21", "Sc23": "F97 2.00, F108 2.01, F95 2.02, F71 2.03, F92 2.11, F96 2.16", "Sc24": "F74 1.98, F98 2.00, F94 2.00, F108 2.13, F97 2.13, F99 2.14", "Sc28": "F86 2.00, F105 2.01, F106 2.03, F89 2.04, F109 2.11, F100 2.14", "F95": "Sc23 2.02, Sc22 2.11", "F90": "Sc25 2.04, Sc29 2.09"}, "gap_eV": {"r²SCAN+rVV10": 5.6, "HSE06-D3(BJ)": 7.32}, "dipole_e_Å": 0.18, "positions_Å": "Sc13 8.92 1.25 11.89; Sc23 7.74 -3.77 15.88; Sc24 6.18 -6.68 15.83; Sc25 3.96 2.60 15.89; Sc28 1.01 4.07 15.81; F90 2.55 1.25 15.30; F95 9.05 -5.18 15.27"}, {"state": "ScFI₂", "formula": "ScI₂F", "bonded_neighbours_Å": {"Sc1": "F2 1.81, I4 2.66, I3 2.66"}, "bader_charges_e": {"Sc1": 1.93, "F2": -0.68, "I3": -0.63, "I4": -0.63}, "homo_lumo_gap_eV": {"r²SCAN+rVV10": 3.17, "HSE06-D3(BJ)": 3.95}, "positions_Å": "Sc1 8.23 8.39 8.43; F2 8.57 9.49 9.82; I3 6.38 6.50 8.72; I4 9.61 8.72 6.18"}, {"state": "ScF₃", "formula": "ScF₃", "bonded_neighbours_Å": {"Sc1": "F3 1.84, F4 1.84, F2 1.84"}, "bader_charges_e": {"Sc1": 2.16, "F4": -0.72}}, {"state": "the surface without its Sc atom and 3 F, with its other metal atoms free to change sites", "formula": "Sc₂₉F₈₇", "other_starts_relaxed_by_dft_lie_higher_by_eV": [0.77, 0.79, 0.99, 1.0, 1.0, 1.1, 1.26], "bonded_neighbours_Å": {"Sc29": "F69 1.92, F96 1.96, F97 2.02, F91 2.02, F95 2.12", "F95": "Sc22 2.11, Sc29 2.12", "F69": "Sc29 1.92, Sc13 2.10", "F97": "Sc29 2.02, Sc23 2.17", "F96": "Sc29 1.96, Sc25 2.12", "F91": "Sc29 2.02, Sc26 2.12", "Sc26": "F81 1.95, F103 2.03, F104 2.04, F98 2.08, F109 2.09, F91 2.12", "Sc21": "F63 1.96, F105 2.04, F93 2.07, F107 2.10, F108 2.10, F92 2.10"}, "gap_eV": {"r²SCAN+rVV10": 5.53, "HSE06-D3(BJ)": 7.13}, "dipole_e_Å": 1.14}, {"state": "SiI₄", "formula": "SiI₄", "bonded_neighbours_Å": {"Si1": "I5 2.44, I3 2.44, I2 2.44, I4 2.44"}, "bader_charges_e": {"Si1": 2.04, "I5": -0.51}}, {"state": "SiFI₃", "formula": "SiI₃F", "bonded_neighbours_Å": {"Si1": "F2 1.58, I5 2.42, I3 2.42, I4 2.42"}, "bader_charges_e": {"Si1": 2.5, "F2": -0.87, "I5": -0.54}}]}, "notes_on_the_results": {"doubts": ["In the surface without its Sc atom and 3 F, 3 atoms that lay over 6 Å from the site have moved by over 0.9 Å, so its energy includes a wider rearrangement, and may depend on the cell.", "Against the bulk crystal the vacancy costs 1.28 eV in r²SCAN+rVV10 but 1.83 in HSE06-D3(BJ), so its form may be peculiar to the former."]}, "run_times": ["r²SCAN+rVV10 relaxation in our DFT code, with the learned potential PET-MAD choosing the steps, 23 runs (116 to 120 atoms): 44 to 260 s each on 16 vCPUs (AMD EPYC, AMD EPYC 9755, Intel Xeon).", "r²SCAN+rVV10 single point in our DFT code, with a search for lower electronic states, 23 runs (116 to 120 atoms): 87 to 301 s each on 16 vCPUs (AMD EPYC, AMD EPYC 9755, Intel Xeon).", "search for low forms with the learned potential PET-MAD and D3(BJ), 5 runs (116 to 120 atoms): 947 to 5,035 s each on 16 vCPUs (AMD EPYC, Intel Xeon).", "search for low forms with the learned potential PET-MAD and D3(BJ), 3 runs (116 to 120 atoms): 1,536 to 3,007 s each on 32 vCPUs (AMD EPYC).", "rev-vdW-DF2 single point in our DFT code, with a search for lower electronic states, 5 runs (116 to 120 atoms): 55 to 125 s each on 16 vCPUs (AMD EPYC, AMD EPYC 9755, Intel Xeon).", "RPBE single point in our DFT code, with a search for lower electronic states, 5 runs (116 to 120 atoms): 38 to 128 s each on 16 vCPUs (AMD EPYC, AMD EPYC 9755, Intel Xeon).", "HSE06-D3(BJ) single point in our DFT code, with a search for lower electronic states, 4 runs (116 to 120 atoms): 18 to 24 s each on one H100.", "ωB97M-V single point in our DFT code, with a search for lower electronic states (120 atoms): 54 s on one H200.", "HSE06-D3(BJ) single point in our DFT code, with a search for lower electronic states (120 atoms): 883 s on 16 vCPUs (AMD EPYC).", "ωB97M-V single point in our DFT code, with a search for lower electronic states (120 atoms): 2,272 s on 16 vCPUs (AMD EPYC).", "ωB97M-V single point in our DFT code, with a search for lower electronic states, 3 runs (116 to 120 atoms): 52 to 58 s each on one H100.", "search for a molecule's low forms with the learned potential OrbMol-v2, 6 runs (2 to 5 atoms): 9 to 16 s each on 8 vCPUs (AMD EPYC, Intel Xeon).", "r²SCAN+rVV10 relaxation of a molecule in our DFT code, with the learned potential OrbMol-v2 choosing the steps, 6 runs (2 to 5 atoms): 12 to 18 s each on 16 vCPUs (AMD EPYC).", "r²SCAN+rVV10 single point of a molecule in our DFT code, with a search for lower electronic states, 6 runs (2 to 5 atoms): 32 to 56 s each on 8 vCPUs (AMD EPYC).", "rev-vdW-DF2 single point of a molecule in our DFT code, with a search for lower electronic states, 6 runs (2 to 5 atoms): 18 to 31 s each on 8 vCPUs (AMD EPYC).", "RPBE single point of a molecule in our DFT code, with a search for lower electronic states, 6 runs (2 to 5 atoms): 9 to 13 s each on 8 vCPUs (AMD EPYC).", "HSE06-D3(BJ) single point of a molecule in our DFT code, with a search for lower electronic states, 3 runs (2 to 4 atoms): 19 to 24 s each on 8 vCPUs (AMD EPYC).", "ωB97M-V single point of a molecule in our DFT code, with a search for lower electronic states, 3 runs (2 to 4 atoms): 60 to 90 s each on 8 vCPUs (AMD EPYC).", "HSE06-D3(BJ) single point of a molecule in our DFT code, with a search for lower electronic states (4 atoms): 10 s on one H100.", "ωB97M-V single point of a molecule in our DFT code, with a search for lower electronic states, 3 runs (4 to 5 atoms): 18 to 21 s each on one H200.", "HSE06-D3(BJ) single point of a molecule in our DFT code, with a search for lower electronic states, 2 runs (5 atoms): 11 to 17 s each on one H200.", "r²SCAN+rVV10 single point of the bulk crystal in our DFT code, with a search for lower electronic states (4 atoms): 5 s on 16 vCPUs (AMD EPYC).", "rev-vdW-DF2 single point of the bulk crystal in our DFT code, with a search for lower electronic states (4 atoms): 4 s on 16 vCPUs (AMD EPYC).", "RPBE single point of the bulk crystal in our DFT code, with a search for lower electronic states (4 atoms): 5 s on 16 vCPUs (AMD EPYC).", "HSE06-D3(BJ) single point of the bulk crystal in our DFT code, with a search for lower electronic states (4 atoms): 13 s on one H200.", "ωB97M-V single point of the bulk crystal in our DFT code, with a search for lower electronic states (4 atoms): 16 s on one H200."]}